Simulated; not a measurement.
{"formula": "Li6Zr2O7", "space_group": "C2/c", "property": "lattice thermal conductivity", "of": {"temperature_K": 300}, "method": {"name": "the phonons' Boltzmann equation with three-phonon, four-phonon and isotope scattering, and wave-like tunnelling between branches, on forces from r²SCAN", "program": "The DFT code, phono3py 4.13 and FourPhonon 1.3, with our own scripts for the force constants", "known_error": "In our tests near 300 K, some in PBEsol, crystals that were too anharmonic for this method or had imaginary modes came out at 0.3 to 4 times the measured value."}, "notes": ["An element's sites are numbered in the order in which the structure lists them.", "Wavevectors q are in the reciprocal axes of the conventional cell.", "The remaining notes are on the crystal's structure and ground state.", "The gap in r²SCAN is typically 20 to 30% too narrow, by our tests."], "caution": "Some of these results are doubtful; see the notes after them.", "values": {"conductivity_W_per_m_K": null}, "structure": {"cell": {"a": 10.418, "b": 5.979, "c": 10.198, "beta": 100.21}, "sites": [["Li", "8f", 0.0599, 0.1441, 0.0841], ["Li", "8f", 0.0671, 0.3995, 0.6015], ["Li", "8f", 0.2064, 0.1286, 0.8956], ["Zr", "8f", 0.1834, 0.3791, 0.3645], ["O", "4e", 0, 0.3428, 0.25], ["O", "8f", 0.1214, 0.3772, 0.9785], ["O", "8f", 0.1326, 0.1311, 0.5023], ["O", "8f", 0.2543, 0.1131, 0.2574]], "relaxed_in": "r²SCAN", "starting_structure": "a measured one from the Crystallography Open Database"}, "ground_state": {"method": "r²SCAN", "program": "dft", "energy_above_hull_meV_per_atom": 0, "magnetic_order": "none"}, "notes_on_the_results": {"notes": ["The conductivity isn't settled, since at 300 K the calculated widths of its phonons are on average 8.4% of their frequencies, and we trust this perturbation theory only up to 8%. Without four-phonon scattering, whose calculated rates are unsure once they are so high, the mean width would be 5.2%. The fitted force constants give no imaginary phonon.", "The solution itself came to 1.60 W/(m K), as a mean over directions. That and the figures below may be far off, and count as no values. In our tests, crystals that were too anharmonic mostly came out at 0.4 to 0.9 times their measured conductivities, but CuI at 4 times. The force constants were fitted to the forces in 70 randomly displaced supercells, with Born charges found by perturbation theory with r²SCAN.", "By direction, the solution came to 1.86 W/(m K) along a, 1.64 along b and 1.30 along c.", "The heat capacity is 3.03 MJ/(m³ K). In displacements as large as classical thermal motion's, the cubic forces are 16% of the harmonic ones. The strongest bonds set that figure, which says little of a loosely held atom. Over all the modes, most of which carry little heat, the phonons' widths are on average 8.4% of their frequencies, and would be 5.2% without four-phonon scattering. Four-phonon collisions make 33% of the scattering of those that carry the heat.", "Half of the heat is carried by phonons below 83 cm⁻¹, and nine tenths below 385, in a spectrum that reaches 817. Half is carried by free paths of over 2.1 nm, in modes that hold 1.0% of the heat capacity. Half is carried by phonons that are faster than 3.4 km/s, and half by those that live longer than 0.78 ps. These medians follow whichever modes still carry the heat, so more scattering can raise them.", "By frequency, in steps of 50 cm⁻¹ from zero, the shares of the heat are 20, 39, 16, 5, 3, 4, 2, 3, 2 and 2%, with 5% above 500. By branch, counted from the lowest at each wavevector, the first 6 carry 15, 37, 8, 3, 3 and 3%, and the other 84 together 31%.", "These are the 8 modes with the largest shares of the heat on this mesh of 126 wavevectors, each with its number of equivalent wavevectors, its frequency, speed and lifetime, and their joint share: branch 2 at q = (1/3, 0, 0), ×2, 47 cm⁻¹, 3.9 km/s, 8.3 ps, 7.7%; branch 2 at q = (0, 1/7, 0), ×2, 38 cm⁻¹, 4.6 km/s, 8.8 ps, 7.2%; branch 2 at q = (0, 1/7, 1/3), ×4, 61 cm⁻¹, 4.0 km/s, 2.1 ps, 3.4%; branch 2 at q = (1/3, 1/7, −1/3), ×4, 72 cm⁻¹, 4.1 km/s, 2.1 ps, 3.4%; branch 2 at q = (1/3, 0, −1/3), ×2, 66 cm⁻¹, 4.4 km/s, 2.8 ps, 3.1%; branch 1 at q = (1/3, 1/7, 0), ×4, 54 cm⁻¹, 3.9 km/s, 1.8 ps, 2.5%; branch 3 at q = (1/3, 0, 0), ×2, 82 cm⁻¹, 6.9 km/s, 0.79 ps, 2.2%; branch 2 at q = (1/3, 0, 1/3), ×2, 73 cm⁻¹, 4.0 km/s, 2.8 ps, 2.0%. The modes nearest Γ also stand for the longer waves that the mesh misses, so their shares, and those of the lowest frequencies, depend on the mesh. The four-phonon rates are sampled at random, so the lifetime and share of a mode that is scattered mostly that way can be far off.", "It would be 30% higher without four-phonon scattering, the same with one isotope of each element, and the same by relaxation times, which treat every collision as resisting the flow. Tunnelling between modes gives 56% of it, or 0.89 W/(m K), which is left out of the shares of the heat above. Our own correction for the longest sound waves, which phono3py's mesh samples poorly, gives 7% of the conductivity. In grains of 100 nm, whose walls scatter every phonon, it is 1.54 W/(m K), or 96% as much. That includes 0.89 W/(m K) of tunnelling, which was calculated again with the walls' scattering added to the modes' widths. Of the heat in those grains, tunnelling aside, half is carried below 92 cm⁻¹ and nine tenths below 399, and the lowest three branches carry 57%. With tunnelling, the conductivity within such a grain is 1.78 W/(m K) along a, 1.58 along b and 1.28 along c. Tunnelling isn't calculated again for the mean values without four-phonon scattering and with one isotope of each element, but is held at 0.89 W/(m K).", "By the fitted force constants, the lowest optical mode at Γ is 60 cm⁻¹, with 86% of its kinetic energy on O (40% on O4 and 39% on O1); and the lowest mode of the waves that double the cell, at q = (1/2, 1/2, 1/2), is 53 cm⁻¹, with 81% of its kinetic energy on O (39% on O1 and 34% on O4) and 13% on Zr. A mode can be low because its atoms are heavy, so these shares needn't show which atom is held most loosely.", "At 300 K its phonons are strongly damped. Heat then also shifts their frequencies, which is left out, and can change the value by a third or more.", "A separate calculation of its harmonic spectrum, by frozen waves, found no imaginary mode at its own wavevectors."]}, "run_times": {"this_property": ["Drawing of randomly displaced supercells: 3 s on 4 vCPUs (AMD EPYC).", "r²SCAN single point, 72 runs: from 6 s (90 atoms, 4 k-points) to 22 s (150 atoms, 6 k-points) on 16 vCPUs, summing to 14 min.", "r²SCAN single point, 2 runs (90 atoms, 2 k-points): 14 to 15 s each on 4 vCPUs (AMD EPYC).", "r²SCAN DFPT permittivity and Born charges with their ground state (30 atoms, 36 k-points, further k-points of its own for the field's response): 16 s on 16 vCPUs (AMD EPYC).", "phono3py and FourPhonon, phonon Boltzmann transport with three-phonon scattering and randomly sampled four-phonon processes, after a fit of force constants to given forces (30 atoms, 126 three-phonon q-points): 10 min on 16 vCPUs (AMD EPYC).", "Together these used 6.6 vCPU-hours."]}}